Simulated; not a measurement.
{"formula": "Ba3Zr2VO9", "space_group": "C2/m", "property": "band gap", "method": {"name": "HSE06, without phonons or spin–orbit coupling", "program": "dft", "known_error": "In our tests on seven magnetic oxides of Ti or V, HSE06's gap was 0.9 to 2.2 eV wider than the measured one."}, "notes": ["Whether the gap is direct is judged in the zone of the magnetic cell, which is twice as large as the crystal's primitive cell and folds its bands.", "Excitations within a partly filled d shell can absorb light far below this gap.", "The remaining notes are on the crystal's structure and ground state.", "r²SCAN+U can choose the wrong magnetic order, or give one to a crystal that really has none.", "A U can give moments to a compound with one d electron that really has none, as it does the metal SrVO₃, and VO₂, whose ions really pair.", "With a U, an order of the d orbitals can distort a crystal far more than it really does."], "caution": "The crystal's structure or ground state is in some doubt; see the notes after the results.", "values": {"band_gap_eV": 2.65, "gap_type": "indirect", "least_direct_gap_eV": 2.72, "sizes_of_the_largest_moments_within_atomic_spheres_μB": {"V": 0.79}}, "structure": {"cell": {"a": 10.038, "b": 5.851, "c": 7.137, "beta": 90.82}, "sites": [["Ba", "2a", 0, 0, 0], ["Ba", "4i", 0.334, 0, 0.3362], ["Zr", "4i", 0.3341, 0, 0.826], ["V", "2c", 0, 0, 0.5], ["O", "2b", 0, 0.5, 0], ["O", "4e", 0.25, 0.25, 0], ["O", "4i", 0.1522, 0, 0.6569], ["O", "8j", 0.0844, 0.2442, 0.3409]], "relaxed_in": "r²SCAN+U (U = 1 eV on V)", "starting_structure": "a calculated one from the Alexandria database"}, "ground_state": {"method": "r²SCAN+U", "program": "dft", "energy_above_hull_meV_per_atom": 28, "band_gap_eV": 1.16, "magnetic_order": "antiferromagnetic"}, "notes_on_the_results": {"notes": ["The remaining notes are on the crystal's structure and ground state.", "The crystal's relaxation began in space group P-3m1 with 15 atoms in the primitive cell, and didn't keep that symmetry.", "The lowest calculated mixture of competing phases rests on the fitted energy of V, with which that metal's compounds are usually off by 0.1 eV for each of its atoms, and seldom by over 0.3. Alloys and other metal-rich compounds of V are left out in r²SCAN+U, and one of them might lower the mixture."]}, "run_times": {"this_property": ["HSE06 single point with band energies (30 atoms, 18 k-points, bands at 8 k-points, spin-polarised): 2.9 min on 16 vCPUs (AMD EPYC)."]}}